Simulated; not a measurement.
{"formula": "Hf4GaSb", "space_group": "P4/mcc", "property": "Bader charges", "method": {"name": "r²SCAN, with Bader's analysis of the density", "program": "our DFT code", "known_error": "In our tests on over 100 crystals, our DFT code's and VASP's mean charges of an element differed by 0.01 e in the median, and by about 0.3 e at most, in perchlorates, where our DFT code's match a calculation with all the electrons."}, "notes": ["A Bader charge is not an oxidation state: in a salt it's usually smaller, and in an alloy it also counts how the atoms share the space.", "Our own script averages the atoms' charges, and gives any maximum of the density on a bond between two like atoms of a non-metal or metalloid to those atoms.", "Electrons between the atoms, as in an electride, count as an atom's unless the density has a maximum there.", "The values leave out spin–orbit coupling."], "structure": {"cell": {"a": 6.718, "c": 5.515}, "sites": [["Hf", "8m", 0.1434, 0.3375, 0], ["Ga", "2a", 0, 0, 0.25], ["Sb", "2c", 0.5, 0.5, 0.25]], "relaxed_in": "r²SCAN", "starting_structure": "a calculated one from the Alexandria database"}, "values": {"mean_charges_e": {"Hf": 0.77, "Ga": -1.66, "Sb": -1.42}, "mean_basin_volumes_Å3": {"Hf": 19.2, "Ga": 21.6, "Sb": 26.1}}, "ground_state": {"method": "r²SCAN", "program": "our DFT code", "energy_above_hull_meV_per_atom": 73, "magnetic_order": "none"}, "run_times": {"this_property": ["Our DFT code, r²SCAN single point with Bader charges (12 atoms, 360 k-points): 92 s on 4 vCPUs (Intel Xeon)."]}}